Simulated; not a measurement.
{"formula": "LiZnSb", "space_group": "F-43m", "property": "Bader charges", "method": {"name": "r²SCAN, with Bader's analysis of the density", "program": "our DFT code", "known_error": "In our tests on over 100 crystals, our DFT code's and VASP's mean charges of an element differed by 0.01 e in the median, and by about 0.3 e at most, in perchlorates, where our DFT code's match a calculation with all the electrons."}, "notes": ["A Bader charge is not an oxidation state: in a salt it's usually smaller, and in an alloy it also counts how the atoms share the space.", "Our own script averages the atoms' charges, and gives any maximum of the density on a bond between two like atoms of a non-metal or metalloid to those atoms.", "The values leave out spin–orbit coupling.", "The remaining notes are on the crystal's structure and ground state.", "The gap in r²SCAN is typically 20 to 30% too narrow, by our tests.", "With spin–orbit coupling a gap in r²SCAN is usually too narrow, so it needn't be nearer the real one than the gap without."], "caution": "The crystal's structure or ground state is in some doubt; see the notes after the results.", "structure": {"cell": {"a": 6.344}, "sites": [["Li", "4a", 0, 0, 0], ["Zn", "4b", 0.5, 0.5, 0.5], ["Sb", "4c", 0.25, 0.25, 0.25]], "relaxed_in": "r²SCAN", "starting_structure": "a calculated one from the Materials Cloud three-dimensional crystals database, as copied in the data set Massive Atomic Diversity"}, "values": {"mean_charges_e": {"Li": 0.87, "Zn": 0.31, "Sb": -1.18}, "mean_basin_volumes_Å3": {"Li": 3.8, "Zn": 19.3, "Sb": 40.7}}, "ground_state": {"method": "r²SCAN", "program": "our DFT code", "energy_above_hull_meV_per_atom": 10, "magnetic_order": "none"}, "notes_on_the_results": {"notes": ["The remaining notes are on the crystal's structure and ground state.", "The crystal lies 10 meV per atom above another structure of this formula, one from Alexandria in space group F-43m too but with its atoms arranged differently.", "Another structure of this formula, one from the Materials Project in space group P6_3mc, lies 6 meV per atom below the crystal."]}, "run_times": {"this_property": ["Our DFT code, r²SCAN single point with Bader charges (3 atoms, 9×9×9 k-mesh): 4 s on 4 vCPUs (AMD EPYC)."]}}